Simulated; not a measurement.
{"formula": "CrBe2", "space_group": "P6_3/mmc", "property": "refractive index and optical absorption", "method": {"name": "r²SCAN by independent particles, moved to HSE06's gap, without excitons, local fields, phonons or spin–orbit coupling", "program": "dft", "known_error": "We have no test on magnets, and in our tests on 54 other crystals with direct gaps over 1.2 eV, it missed the refractive index measured below the gap by 3% on average."}, "notes": ["In a magnet one shift for all transitions is crude, and those within an ion's own shell, which colour many such crystals, are missing.", "HSE06 can open a false gap in a magnetic chalcogenide, pnictide or intermetallic compound of V, Cr, Fe, Co or Ni that is really a metal, or make a real gap far too wide: in one of our tests three times the measured one.", "The onsets share the error of HSE06's gap. In our tests on 44 magnetic insulators of 3d metals, HSE06 missed the measured gap, mostly an edge of absorption, by 0.7 eV on average, and was usually too wide.", "Coordinates of k are in the reciprocal axes of the conventional cell.", "The remaining notes are on the crystal's structure and ground state.", "A real form can lie above another if it is made at high pressure or temperature. DFT can also misrank two forms, as r²SCAN puts rutile above anatase, and hcp Co above bcc.", "r²SCAN puts the magnetic metals Cr, Fe and Co too low in energy beside many of their compounds, so one that has been made can seem unstable, most of all where that element is among its competing phases.", "In an intermetallic compound, boride, carbide or silicide of a transition metal, the gap in r²SCAN can be too wide as well as too narrow.", "r²SCAN can choose the wrong magnetic order, or give one to a crystal that really has none."], "caution": "Some of these results are doubtful; see the notes after them.", "values": {"refractive_index_at_long_wavelengths": 4.52, "electronic_permittivity": 20.5, "refractive_index_at_589_nm": 4.96, "refractive_index_at_589_nm_by_polarisation": {"across c": 4.36, "along c": 6.01}, "birefringence_at_long_wavelengths": 0.268, "birefringence_at_589_nm": 1.654, "abbe_number": null, "onset_of_direct_absorption_at_1_per_μm_eV": 1.25, "onset_above_band_gap_eV": 0.19, "onset_of_direct_absorption_at_10_per_μm_eV": 1.33, "direct_absorption_at_589_nm_per_μm": 28, "efficiency_of_an_ideal_solar_cell_0.5_μm_thick_by_direct_absorption_percent": 26.5}, "structure": {"cell": {"a": 4.307, "c": 7.08}, "sites": [["Cr", "4f", "1/3", "2/3", 0.0646], ["Be", "2a", 0, 0, 0], ["Be", "6h", 0.8318, 0.6636, 0.25]], "relaxed_in": "r²SCAN", "starting_structure": "a calculated one from the Materials Project"}, "ground_state": {"method": "r²SCAN", "program": "dft", "energy_above_hull_meV_per_atom": 12, "magnetic_order": "antiferromagnetic"}, "notes_on_the_results": {"notes": ["Every transition is moved up by 0.48 eV, which makes the least direct gap 1.25 eV, as in HSE06. The band gap in HSE06 is 1.06 eV, and without phonons nothing is absorbed between the two.", "The transition across r²SCAN's least direct gap, at a point near k = (0.26, 0.26, 0), is weak: its Kane energy 2|p|²/m is 0.59 eV, as a mean over polarisations (0.81 across c and 0.15 along c). The first transition at that point whose mean Kane energy is 1 eV or more lies 1.94 eV higher. But absorption is strong just above that gap, so the transition across the least direct gap doesn't describe the edge.", "The polarisations' onsets lie close together: their spread, from where one reaches 1 per μm to where all do, is 0.01 eV.", "Up to 8 eV, the mean ε₂, smoothed, has a peak of 36 at 3.1 eV.", "Light of 589 nm lies above the direct gap, so the index there is the real part of a complex one, which we haven't tested and which can change fast with the wavelength. The mean index rises by 0.3738 from 656 to 486 nm, for an Abbe number of 10.6, which doesn't count, since the crystal absorbs at or near those wavelengths.", "Sunlight (AM1.5G) offers 45.2 mA/cm² above the band gap of 1.06 eV, of which a film 500 nm thick on a mirror, with no reflection at its front, absorbs 37.6 by direct transitions. With only the radiative loss of a perfect absorber with that gap, a film's efficiency would be 26.5%.", "The remaining notes are on the crystal's structure and ground state.", "The crystal lies 12 meV per atom above another structure of this formula, one from our own calculations in space group Fd-3m."]}, "run_times": {"this_property": ["HSE06 single point with band energies (12 atoms, 75 k-points, bands at 6 k-points, spin-polarised): 32 s on 16 vCPUs (AMD EPYC).", "HSE06 single point (12 atoms, 75 k-points, spin-polarised): 28 s on 16 vCPUs (AMD EPYC).", "r²SCAN single point with independent-particle optics, 2 runs (12 atoms, 486 k-points, spin-polarised): 47 s (1 k-point for the optics, 36 empty bands) and 5.8 min (49 empty bands) on 4 vCPUs (AMD EPYC).", "Together these used 42 vCPU-minutes."]}}